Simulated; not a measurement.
{"formula": "CsTmMnCl6", "space_group": "P312", "property": "band gap", "method": {"name": "HSE06, without phonons or spin–orbit coupling", "program": "our DFT code", "known_error": "We have no test on such salts of divalent manganese, and in our tests on ten ionic halides without moments, to which it gave 4 to 6 eV, HSE06 was 1.1 to 2.6 eV narrower than the measured band gap."}, "notes": ["The least direct gap is taken within one spin.", "HSE06's band edges were sought on its k-mesh, at points where the ground state's bands lie at or near their edges, and where its own levels pointed to a narrower gap. So a place that symmetry doesn't fix is usually taken from those bands, and is only rough.", "Real 4f levels can lie within the gap, and absorb light below it.", "Excitations within a partly filled d shell can absorb light far below this gap.", "Coordinates of k are in the reciprocal axes of the conventional cell.", "The remaining notes are on the crystal's structure and ground state.", "Tm is calculated as trivalent, with its 4f electrons held in the core, so their moment and levels are left out. Its PAW file is pslibrary's, regenerated with an added f projector that was set by agreement with VASP.", "Tm's empty 4f level may really lie below the conduction band, and narrow the gap.", "r²SCAN+U+rVV10 can choose the wrong magnetic order, or give one to a crystal that really has none."], "caution": "The crystal's structure or ground state is in some doubt; see the notes after the results.", "structure": {"cell": {"a": 6.66, "c": 7.689}, "sites": [["Cs", "1a", 0, 0, 0], ["Tm", "1d", "1/3", "2/3", 0.5], ["Mn", "1f", "2/3", "1/3", 0.5], ["Cl", "6l", 0.3753, 0.0056, 0.3077]], "relaxed_in": "r²SCAN+U+rVV10 (U = 1.7 eV on Mn)", "starting_structure": "a calculated one from the Alexandria database"}, "values": {"band_gap_eV": 5.54, "gap_type": "between opposite spins", "valence_top_at": "near k = (0, 0, 0.1)", "conduction_bottom_at": "M", "least_direct_gap_eV": 5.65, "least_direct_gap_at": "Γ", "sizes_of_the_largest_moments_within_atomic_spheres_μB": {"Mn": 4.51}}, "ground_state": {"method": "r²SCAN+U+rVV10", "program": "our DFT code", "energy_above_hull_meV_per_atom": 32, "band_gap_eV": 4.68, "magnetic_order_without_4f_moments": "ferromagnetic", "kind_of_order_is_decided_in_this_method": false}, "notes_on_the_results": {"notes": ["The valence top is in the majority spin, and the conduction bottom in the other.", "The remaining notes are on the crystal's structure and ground state.", "The magnetic order is undecided, since the lowest states are too close to rank with confidence.", "The gap depends on the order: in r²SCAN+U+rVV10 and on the same k-points, another state, with opposed spins and no net moment, has a gap that is 0.08 eV wider."]}, "run_times": {"this_property": ["Our DFT code, HSE06 single point with band energies (9 atoms, 3×3×3 k-mesh, bands at 6 k-points, spin-polarised): 2.3 min on 16 vCPUs (Intel Xeon)."]}}